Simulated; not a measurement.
{"formula": "Ta2NbSe2S4", "space_group": "Cm", "property": "Bader charges", "method": {"name": "r²SCAN+rVV10, with Bader's analysis of the density", "program": "our DFT code", "known_error": "In our tests on over 100 crystals, our DFT code's and VASP's mean charges of an element differed by 0.01 e in the median, and by about 0.3 e at most, in perchlorates, where our DFT code's match a calculation with all the electrons."}, "notes": ["A Bader charge is not an oxidation state: in a salt it's usually smaller, and in an alloy it also counts how the atoms share the space.", "Our own script averages the atoms' charges, and gives any maximum of the density on a bond between two like atoms of a non-metal or metalloid to those atoms.", "Electrons between the atoms, as in an electride, count as an atom's unless the density has a maximum there.", "The values leave out spin–orbit coupling.", "The remaining notes are on the crystal's structure and ground state.", "r²SCAN+rVV10 can give a metal moments that are too large, or that the real one lacks, and can choose the wrong order."], "values": {"mean_charges_e": {"Ta": 1.81, "Nb": 1.63, "Se": -0.75, "S": -0.94}, "mean_basin_volumes_Å3": {"Ta": 13.0, "Nb": 13.1, "Se": 26.0, "S": 23.8}}, "structure": {"cell": {"a": 5.86, "b": 10.085, "c": 6.59, "beta": 106.95}, "sites": [["Ta", "4b", 0, 0.1649, 0], ["Nb", "2a", 0.4952, 0, 0.0012], ["Se", "4b", 0.2549, 0.3323, 0.2725], ["S", "2a", 0.0797, 0, 0.7527], ["S", "2a", 0.242, 0, 0.2467], ["S", "4b", 0.0871, 0.3323, 0.7606]], "relaxed_in": "r²SCAN+rVV10", "starting_structure": "a calculated one, made by putting other elements into a structure from the Materials Project or the Crystallography Open Database and relaxing it with the learned potential PET-OMat"}, "ground_state": {"method": "r²SCAN+rVV10", "program": "our DFT code", "energy_above_hull_meV_per_atom": 12, "magnetic_order": "antiferromagnetic"}, "notes_on_the_results": {"notes": ["The remaining notes are on the crystal's structure and ground state.", "Spin–orbit coupling takes the ground state's density of states at the Fermi level from 0.22 to 0.28 per eV per atom."]}, "run_times": {"this_property": ["Our DFT code, r²SCAN+rVV10 single point with Bader charges (18 atoms, 252 k-points, spin-polarised): 2.7 min on 16 vCPUs (AMD EPYC)."]}}